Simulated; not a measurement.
{"formula": "Ti4O7", "space_group": "P-1", "property": "relaxed structure and ground state", "method": {"name": "PBE", "program": "dft", "in_general": "The crystal is relaxed with density functional theory in a plane-wave PAW code, using PBE, a GGA functional, with spin. DFT starts from a learned potential's guess (PET-MAD or PET-OMat) where that lies near the starting structure, and from the starting structure too where the guess goes far. A few collinear magnetic orders are tried wherever a moment survives, and the relaxation keeps the starting symmetry unless such an order lowers it. All this is at 0 K, for perfectly ordered crystals, without zero-point energy, spin–orbit coupling, a Hubbard U or long-range dispersion forces.", "caveats": ["The ground state's runs didn't search the filling of the open d or f shell, so a state of lower energy, perhaps with a gap, may have been missed."]}, "structure": {"cell": {"a": 5.626, "b": 6.948, "c": 7.168, "alpha": 64.21, "beta": 71.06, "gamma": 75.06}, "sites": [["Ti", "2i", 0.1842, 0.0955, 0.2643], ["Ti", "2i", 0.1869, 0.0964, 0.7614], ["Ti", "2i", 0.2827, 0.6225, 0.5923], ["Ti", "2i", 0.2859, 0.6322, 0.0833], ["O", "2i", 0.0257, 0.1725, 0.5189], ["O", "2i", 0.0855, 0.3849, 0.7632], ["O", "2i", 0.1722, 0.7774, 0.7981], ["O", "2i", 0.205, 0.9473, 0.0667], ["O", "2i", 0.3533, 0.3358, 0.0886], ["O", "2i", 0.3924, 0.5347, 0.3457], ["O", "2i", 0.4657, 0.896, 0.3701]], "relaxed_in": "PBE", "starting_structure": "a measured one from the Crystallography Open Database", "before_relaxation": {"space_group": "P-1", "cell": {"a": 5.594, "b": 6.913, "c": 7.13, "alpha": 64.09, "beta": 70.98, "gamma": 75.32}, "sites": [["Ti", "2i", 0.1813, 0.0987, 0.2582], ["Ti", "2i", 0.1875, 0.1005, 0.7573], ["Ti", "2i", 0.2826, 0.6281, 0.5915], ["Ti", "2i", 0.2828, 0.6319, 0.0892], ["O", "2i", 0.0271, 0.1692, 0.5218], ["O", "2i", 0.0862, 0.3862, 0.7631], ["O", "2i", 0.1762, 0.7792, 0.8001], ["O", "2i", 0.2091, 0.9468, 0.0622], ["O", "2i", 0.3536, 0.3404, 0.083], ["O", "2i", 0.3915, 0.5318, 0.3456], ["O", "2i", 0.4602, 0.8956, 0.373]]}}, "values": {"volume_Å3_per_atom": 10.75, "density_g_per_cm3": 4.26, "formation_energy_eV_per_atom": -2.972, "band_gap_eV": 0.0, "magnetic_order": "ferromagnetic", "net_spin_moment_μB_per_formula_unit": 0.89, "largest_atomic_spin_moment_μB": 0.29}, "measured": ["Measured at an unlisted temperature: a = 5.594 Å, b = 6.913 Å, c = 7.130 Å, α = 64.09°, β = 70.98° and γ = 75.32° (Hodeau and Marezio, Journal of Solid State Chemistry, 1979; COD 1008049). The relaxed volume is 1.7% larger. In the measured cell, the relaxed fractional coordinates put every atom within 0.05 Å of its measured place."], "notes_on_the_results": {"notes": ["Relaxed Ti₄O₇: space group P-1, 22 atoms in the primitive cell, 10.75 Å³ per atom, 4.26 g/cm³", "Neighbours: Ti1, Ti2, Ti3 and Ti4 have 6 O at 1.87 to 2.17 Å [TiO₆ octahedron, uneven bonds, angles 77 to 105°]. O1, O3 and O4 have 4 Ti at 1.99 to 2.17 Å. O2, O5, O6 and O7 have 3 Ti at 1.87 to 2.13 Å. The shortest Ti–Ti distance is 2.84 Å.", "Formation energy: −2.972 eV per atom, from hcp Ti (space group P6_3/mmc) and O₂ molecules.", "Magnetism: undecided, since the lowest states are too close to rank with confidence. One has opposed spins and no net moment, and the results here are for another, which is ferromagnetic, with a net moment of 0.89 μB per formula unit (μ₀M = 0.088 T). The moments within atomic spheres, whose radii are about 0.4 of each atom's shortest bond and so grow with it, are Ti1 0.07, Ti2 0.06, Ti3 0.20, Ti4 0.29 μB.", "No state is clearly lower than this one, of those found from 14 collinear starts. On the structure relaxed from parallel spins, rougher runs with fewer k-points give the states these energies in meV per magnetic atom, by the share of pairs that are opposed: none of Ti3–Ti4 at 3.51 Å, none at 3.61 Å and all of Ti4–Ti4 at 5.16 Å, −0.8; parallel, 0; all of Ti3–Ti4 at 3.51 Å, all at 3.61 Å and all of Ti4–Ti4 at 5.16 Å, +4.2. With the full k-points, and relaxed only where that promised a gain, the best other state lies 1.1 meV per magnetic atom lower. That is within these runs' error, and here parallel spins are shown. The list leaves out the state without moments, which lies at +14.4. The atoms that count as magnetic here are half of the Ti.", "Band gap (PBE): none, so it is a metal. The density of states at the Fermi level, averaged over about 0.1 eV, is 0.42 per eV per atom. Its spin polarisation is 32%, in favour of the majority spin."]}, "run_times": {"this_calculation": ["The learned potential PET-MAD, first guess at the structure, which DFT may not use (22 atoms): 12 s on 4 vCPUs (AMD EPYC).", "PBE single point, 2 runs (22 atoms): 6 s (80 k-points, light settings) and 24 s (36 k-points, spin-polarised) on 4 vCPUs (AMD EPYC).", "PBE single point, 22 runs (spin-polarised): from 7 s (22 atoms, 96 k-points, light settings) to 4.6 min (44 atoms, 224 k-points) on 16 vCPUs, summing to 35 min.", "PBE relaxation (22 atoms, 175 k-points, spin-polarised, 8 steps): 4.7 min on 16 vCPUs (Intel Xeon).", "PBE single point with band energies, 2 runs (22 atoms, 448 k-points, spin-polarised): 81 s (bands at 268 k-points) and 81 s (bands at 267 k-points) on 16 vCPUs (AMD EPYC).", "Together these used 11 vCPU-hours."]}}